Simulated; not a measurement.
{"formula": "BaF2", "space_group": "Fm-3m", "property": "the optical frequencies, with the atoms that move in each", "method": {"name": "lattice dynamics at Γ, starting from the crystal as relaxed in optB86b-vdW", "program": "VASP 6.6.1", "run_in": "optB86b-vdW", "as_run": ["VASP calculated the vibrations at Γ from displacements in optB86b-vdW, for the relaxed crystal."], "in_general": "The harmonic frequencies at the zone centre of the primitive cell are calculated in the ground state's own method and magnetic order, for a metal or an insulator. They leave out the longitudinal shift, anharmonicity and the rest of the zone, so they can't show that a crystal is stable. Against 15 or more crystals' measurements, r²SCAN's and HSE06's highest frequency was typically 2 or 3% off, more if soft. Our DFT code gives the force constants, or VASP the forces on displaced atoms, from which our own scripts take them. The scripts impose the crystal's symmetry and the acoustic sum rule, and find the modes."}, "notes": ["VASP calculated the vibrations at Γ from displacements in optB86b-vdW, for the relaxed crystal."], "structure": {"cell": {"a": 6.183}, "sites": [["Ba", "4a", 0, 0, 0], ["F", "8c", 0.25, 0.25, 0.25]], "relaxed_in": "optB86b-vdW", "starting_structure": "a measured one from the Crystallography Open Database"}, "values": {"lowest_optical_vibration_at_Γ_in_cm⁻¹": 183, "highest_vibration_at_Γ_without_the_longitudinal_shift_in_cm⁻¹": 243}, "notes_on_the_results": {"notes": ["Optical vibrations at Γ in cm⁻¹, each with the element that has the largest share of its kinetic energy: 183 (×3, 78% F), 243 (×3, 100% F). In a polar crystal these are the transverse frequencies.", "Each element's frequency in cm⁻¹, if one of its atoms moved in every primitive cell, all in step, with the other atoms held, as a root mean square over sites and directions: Ba 85 and F 207. The root mean square of all the frequencies at Γ, with the three acoustic ones as zero, is 176 cm⁻¹."]}, "run_times": {"this_calculation": ["VASP, optB86b-vdW forces in one displaced cell for Γ phonons, 2 runs (3 atoms, 6×6×6 k-mesh): 29 to 37 s each on 16 vCPUs."]}}